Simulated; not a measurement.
{"material": "Pd₃Sn on Ge(001)", "family": "metallic compounds on silicon and germanium", "design": {"semiconductor": "Ge", "face": "(001)", "contact": "Pd3Sn"}, "name": "Pd₃Sn on Ge(001)", "semiconductor": "Ge", "semiconductor_face": "(001)", "contact": "Pd3Sn", "contact_structure": "relaxed from COD 9004160", "contact_space_group": "Pm-3m", "spin": "none, so any magnetic order is left out", "terminating_element": null, "segregated_element": null, "method": "Periodic cells of alternating semiconductor and contact, each with two interfaces and its own orientation of the contact, which takes the strain. The learned potential PET-MAD chose each cell's endings and arrangement. Our DFT code then relaxed all but the semiconductor's middle in r²SCAN (PAW, 480 eV). A barrier joins r²SCAN's Fermi level to the bulk's HSE06 band edges through the electrostatic potential in that middle, with spin–orbit coupling in the valence edge. It and the interface energy are means of the cell's two interfaces. The interface energy is against the bulk semiconductor and the strained contact, whose strain energy is the learned potential's, at the chemical potentials given, which are in the middle of any range that is left free, and against the pure element for any added atoms. That with no reservoir has each cell at the potentials that favour it least, of those that the two crystals allow. A relaxation has settled once its forces are under 0.12 eV/Å and the next step promises under 0.03 eV, or once they are under 0.35 eV/Å and two steps have gained under 0.03 eV.", "check_against_measurements": {"summary": "This method failed its comparison with measurements on such contacts. Against published barriers of 12 compound contacts on Si and Ge, half of them sputtered nitrides and most with one reading, it was 0.30 eV off (root mean square). The difference between two contacts was 0.36 eV off, which is worse than the 0.26 eV of predicting none, and had the right sign in only 7 of 18 pairs that differ by 0.2 eV or more. Three of the nitrides, including the worst miss, had an amorphous layer at the interface, which the calculation lacks, but it fails without them too. SiGe and interface energies are unchecked. So these values are this method's, and aren't known to be a real contact's.", "properties": {}}, "known_limit": "In the comparison with measurements, six of the seven contacts on Ge whose electron barriers were calculated under 0.35 eV measure 0.49 to 0.60 eV. So a low calculated electron barrier on Ge, or a high one for holes, is probably not a real contact's.", "notes": ["every interface is clean and at 0 K; the search lets the outer 3 to 4 Å of each crystal mix, which for a reactive metal can take up most or all of the contact, as that may be only 11 Å thick", "the search is short and can miss the lowest arrangement, and the barriers have no image lowering or band bending", "the k-mesh is shifted to leave out the zone's centre, so states at a band's very edge aren't sampled; a negative barrier means that the Fermi level lies in the band, and its size is rough", "VASP supplied the band edges' small steps from the k-mesh to the true extrema, and the spin–orbit shift"], "caution": "Some of these results are doubtful; see the notes after them.", "electron_barrier_eV": 0.57, "hole_barrier_eV": 0.08, "hse06_band_gap_eV": 0.65, "interface_energy_J_per_m2": 0.29, "interface_energy_with_no_reservoir_J_per_m2": 0.67, "values_are": "means over the cells", "cells_without_a_result": 0, "barrier_standard_error_eV": 0.1, "barrier_standard_error_is": "from these cells' scatter", "chemical_potentials_against_the_elements_eV": {"Ge": 0.0, "Pd": -0.36, "Sn": -1.08}, "cells": [{"contact_face": "(100)", "contact_strains_percent": [0.3, 0.3], "area_angstrom2": 64.4, "formula": "Ge60Pd44Sn12", "electron_barrier_eV": 0.47, "hole_barrier_eV": 0.18, "interface_energy_J_per_m2": 0.1, "k_mesh": [4, 4, 1], "largest_force_eV_per_angstrom": 0.035, "relaxation_settled": true, "thickest_mixed_layer_angstrom": 0.0, "contact_atoms": 56, "contact_atoms_over_3.6_angstrom_from_the_semiconductors": 32, "structure_from_the_learned_potential": {"lattice_angstrom": [[8.027, 0.0, 0.0], [0.0, 8.027, 0.0], [-2.022, 2.004, 35.072]], "species": ["Pd", "Pd", "Pd", "Pd", "Sn", "Sn", "Sn", "Sn", "Pd", "Pd", "Pd", "Pd", "Pd", "Pd", "Pd", "Pd", "Ge", "Ge", "Ge", "Ge", "Ge", "Ge", "Ge", "Ge", "Ge", "Ge", "Ge", "Ge", "Ge", "Ge", "Ge", "Ge", "Ge", "Ge", "Ge", "Ge", "Ge", "Ge", "Ge", "Ge", "Ge", "Ge", "Ge", "Ge", "Ge", "Ge", "Ge", "Ge", "Ge", "Ge", "Ge", "Ge", "Ge", "Ge", "Ge", "Ge", "Ge", "Ge", "Ge", "Ge", "Ge", "Ge", "Ge", "Ge", "Ge", "Ge", "Ge", "Ge", "Ge", "Ge", "Ge", "Ge", "Ge", "Ge", "Ge", "Ge", "Pd", "Pd", "Pd", "Pd", "Pd", "Pd", "Pd", "Pd", "Sn", "Sn", "Sn", "Sn", "Pd", "Pd", "Pd", "Pd", "Pd", "Pd", "Pd", "Pd", "Pd", "Pd", "Pd", "Pd", "Pd", "Sn", "Pd", "Sn", "Pd", "Sn", "Pd", "Sn", "Pd", "Pd", "Pd", "Pd", "Pd", "Pd", "Pd", "Pd"], "cartesian_positions_angstrom": [[6.025, 2.007, -13.554], [6.026, 6.023, -13.554], [2.013, 2.01, -13.554], [2.013, 6.02, -13.554], [8.031, 8.028, -13.531], [8.032, 4.014, -13.531], [4.018, 4.014, -13.531], [4.019, 8.028, -13.531], [6.024, 4.013, -11.558], [2.011, 8.026, -11.558], [6.024, 8.026, -11.554], [2.01, 4.013, -11.554], [8.031, 2.006, -11.508], [8.031, 6.019, -11.508], [4.018, 6.019, -11.507], [4.018, 2.006, -11.507], [6.024, 2.01, -10.034], [2.011, 6.023, -10.033], [6.024, 6.021, -10.033], [2.011, 2.008, -10.033], [6.024, 8.029, -8.544], [2.01, 4.016, -8.544], [2.01, 8.03, -8.543], [6.024, 4.016, -8.542], [4.017, 4.017, -7.118], [4.018, 0.004, -7.118], [8.03, 8.031, -7.117], [8.031, 4.017, -7.117], [4.014, 6.024, -5.685], [4.013, 2.011, -5.685], [0.0, 6.024, -5.685], [0.0, 2.011, -5.685], [6.02, 2.007, -4.257], [6.02, 6.02, -4.257], [2.007, 2.007, -4.257], [2.007, 6.02, -4.257], [6.02, 4.013, -2.838], [6.02, 8.027, -2.838], [2.007, 4.013, -2.838], [2.007, 8.027, -2.838], [0.0, 0.0, -1.419], [0.0, 4.013, -1.419], [4.013, 0.0, -1.419], [4.013, 4.013, -1.419], [0.0, 2.007, 0.0], [0.0, 6.02, 0.0], [4.013, 2.007, 0.0], [4.013, 6.02, 0.0], [2.007, 6.02, 1.419], [2.007, 2.007, 1.419], [6.02, 6.02, 1.419], [6.02, 2.007, 1.419], [2.007, 8.027, 2.838], [2.007, 4.013, 2.838], [6.02, 8.027, 2.838], [6.02, 4.013, 2.838], [4.013, 4.013, 4.257], [4.013, 0.0, 4.257], [8.027, 4.013, 4.257], [8.027, 0.0, 4.257], [4.01, 6.019, 5.687], [4.01, 2.006, 5.687], [8.023, 6.019, 5.686], [8.023, 2.006, 5.686], [6.015, 6.014, 7.114], [6.015, 2.0, 7.115], [2.002, 6.014, 7.116], [2.002, 2.001, 7.116], [6.013, 4.006, 8.541], [6.013, 8.019, 8.542], [2.0, 8.02, 8.544], [2.0, 4.006, 8.545], [4.003, 8.028, 10.029], [4.005, 4.014, 10.029], [8.015, 8.028, 10.029], [8.013, 4.014, 10.029], [4.0, 6.02, 11.501], [4.001, 2.007, 11.501], [8.012, 2.007, 11.501], [8.014, 6.021, 11.501], [1.994, 4.013, 11.545], [1.994, 0.001, 11.548], [6.007, 8.026, 11.551], [6.007, 4.014, 11.554], [1.994, 6.021, 13.526], [1.994, 2.008, 13.526], [6.007, 2.008, 13.527], [6.007, 6.022, 13.527], [3.999, 8.028, 13.548], [8.016, 4.015, 13.548], [3.997, 4.015, 13.548], [8.014, 8.028, 13.548], [1.996, 4.015, 15.538], [4.002, 2.007, 15.536], [1.996, 8.028, 15.536], [4.002, 6.021, 15.535], [6.009, 4.015, 15.534], [8.015, 2.007, 15.535], [6.009, 8.028, 15.535], [8.015, 6.021, 15.536], [4.003, 4.014, 17.532], [1.996, 2.007, 17.532], [4.002, 8.027, 17.532], [1.996, 6.02, 17.532], [8.014, 4.014, 17.532], [6.01, 2.007, 17.532], [8.015, 8.028, 17.532], [6.01, 6.02, 17.532], [1.997, 4.014, 19.528], [4.003, 2.007, 19.527], [1.997, 8.028, 19.529], [4.003, 6.02, 19.529], [6.011, 4.014, 19.53], [8.017, 2.007, 19.529], [6.011, 8.028, 19.529], [8.017, 6.02, 19.527]]}, "structure_relaxed_in_r2scan": {"lattice_angstrom": [[8.027, 0.0, 0.0], [0.0, 8.027, 0.0], [-2.021, 2.007, 35.024]], "species": ["Pd", "Pd", "Pd", "Pd", "Sn", "Sn", "Sn", "Sn", "Pd", "Pd", "Pd", "Pd", "Pd", "Pd", "Pd", "Pd", "Ge", "Ge", "Ge", "Ge", "Ge", "Ge", "Ge", "Ge", "Ge", "Ge", "Ge", "Ge", "Ge", "Ge", "Ge", "Ge", "Ge", "Ge", "Ge", "Ge", "Ge", "Ge", "Ge", "Ge", "Ge", "Ge", "Ge", "Ge", "Ge", "Ge", "Ge", "Ge", "Ge", "Ge", "Ge", "Ge", "Ge", "Ge", "Ge", "Ge", "Ge", "Ge", "Ge", "Ge", "Ge", "Ge", "Ge", "Ge", "Ge", "Ge", "Ge", "Ge", "Ge", "Ge", "Ge", "Ge", "Ge", "Ge", "Ge", "Ge", "Pd", "Pd", "Pd", "Pd", "Pd", "Pd", "Pd", "Pd", "Sn", "Sn", "Sn", "Sn", "Pd", "Pd", "Pd", "Pd", "Pd", "Pd", "Pd", "Pd", "Pd", "Pd", "Pd", "Pd", "Pd", "Sn", "Pd", "Sn", "Pd", "Sn", "Pd", "Sn", "Pd", "Pd", "Pd", "Pd", "Pd", "Pd", "Pd", "Pd"], "cartesian_positions_angstrom": [[6.023, 2.006, -13.534], [6.023, 6.021, -13.534], [2.01, 2.008, -13.534], [2.01, 6.019, -13.534], [8.03, 8.027, -13.497], [8.03, 4.013, -13.496], [4.016, 4.013, -13.497], [4.017, 8.027, -13.496], [6.023, 4.013, -11.524], [2.01, 8.027, -11.523], [6.023, 8.027, -11.52], [2.01, 4.013, -11.52], [8.03, 2.006, -11.502], [8.03, 6.02, -11.502], [4.016, 6.02, -11.502], [4.016, 2.007, -11.501], [6.023, 2.008, -10.01], [2.009, 6.021, -10.009], [6.022, 6.019, -10.01], [2.009, 2.006, -10.01], [6.022, 8.027, -8.561], [2.009, 4.014, -8.561], [2.009, 8.027, -8.559], [6.022, 4.014, -8.559], [4.014, 4.013, -7.129], [4.015, 0.0, -7.129], [8.028, 8.027, -7.129], [8.028, 4.013, -7.129], [4.014, 6.02, -5.7], [4.014, 2.007, -5.7], [0.001, 6.02, -5.7], [0.001, 2.007, -5.7], [6.02, 2.007, -4.257], [6.02, 6.02, -4.257], [2.007, 2.007, -4.257], [2.007, 6.02, -4.257], [6.02, 4.013, -2.838], [6.02, 8.027, -2.838], [2.007, 4.013, -2.838], [2.007, 8.027, -2.838], [0.0, 0.0, -1.419], [0.0, 4.013, -1.419], [4.013, 0.0, -1.419], [4.013, 4.013, -1.419], [0.0, 2.007, 0.0], [0.0, 6.02, 0.0], [4.013, 2.007, 0.0], [4.013, 6.02, 0.0], [2.007, 6.02, 1.419], [2.007, 2.007, 1.419], [6.02, 6.02, 1.419], [6.02, 2.007, 1.419], [2.007, 8.027, 2.838], [2.007, 4.013, 2.838], [6.02, 8.027, 2.838], [6.02, 4.013, 2.838], [4.013, 4.013, 4.257], [4.013, 0.0, 4.257], [8.027, 4.013, 4.257], [8.027, 0.0, 4.257], [4.009, 6.02, 5.698], [4.009, 2.007, 5.698], [8.023, 6.02, 5.698], [8.023, 2.007, 5.698], [6.015, 6.02, 7.126], [6.015, 2.006, 7.126], [2.002, 6.019, 7.127], [2.002, 2.006, 7.127], [6.012, 4.013, 8.556], [6.012, 8.026, 8.557], [1.999, 8.026, 8.558], [1.999, 4.013, 8.559], [4.005, 8.026, 10.008], [4.006, 4.013, 10.008], [8.018, 8.026, 10.008], [8.016, 4.012, 10.008], [4.002, 6.02, 11.501], [4.003, 2.006, 11.501], [8.015, 2.006, 11.501], [8.016, 6.02, 11.501], [1.996, 4.013, 11.518], [1.996, 0.0, 11.52], [6.01, 8.026, 11.522], [6.01, 4.014, 11.524], [1.995, 6.02, 13.497], [1.995, 2.007, 13.498], [6.009, 2.007, 13.498], [6.009, 6.021, 13.498], [4.002, 8.027, 13.536], [8.018, 4.014, 13.536], [4.0, 4.013, 13.536], [8.016, 8.027, 13.536], [1.995, 4.014, 15.511], [4.002, 2.007, 15.514], [1.995, 8.027, 15.509], [4.002, 6.02, 15.513], [6.008, 4.014, 15.508], [8.015, 2.007, 15.513], [6.008, 8.027, 15.509], [8.015, 6.02, 15.514], [4.003, 4.014, 17.515], [1.995, 2.007, 17.514], [4.002, 8.026, 17.515], [1.995, 6.02, 17.514], [8.014, 4.013, 17.515], [6.009, 2.007, 17.514], [8.015, 8.028, 17.515], [6.008, 6.02, 17.514], [1.995, 4.014, 19.515], [4.002, 2.007, 19.518], [1.995, 8.027, 19.515], [4.002, 6.02, 19.52], [6.008, 4.014, 19.516], [8.015, 2.007, 19.52], [6.008, 8.027, 19.515], [8.015, 6.02, 19.518]]}}, {"contact_face": "(100)", "contact_strains_percent": [0.3, 0.3], "area_angstrom2": 80.5, "formula": "Ge79Pd56Sn15", "electron_barrier_eV": 0.68, "hole_barrier_eV": -0.03, "interface_energy_J_per_m2": 0.48, "rough_electron_barriers_at_the_semiconductors_upper_and_lower_faces_from_the_field_in_its_middle_eV": [0.48, 0.88], "depth_of_the_deepest_atom_whose_bonding_differs_from_the_bulks_angstrom": 4.2, "k_mesh": [4, 4, 1], "largest_force_eV_per_angstrom": 0.071, "relaxation_settled": true, "thickest_mixed_layer_angstrom": 2.5, "contact_atoms": 71, "contact_atoms_over_3.6_angstrom_from_the_semiconductors": 34, "structure_from_the_learned_potential": {"lattice_angstrom": [[4.013, 8.027, 0.0], [-8.027, 4.013, 0.0], [-4.574, -0.074, 36.12]], "species": ["Pd", "Sn", "Sn", "Sn", "Sn", "Pd", "Sn", "Pd", "Pd", "Pd", "Pd", "Pd", "Pd", "Ge", "Pd", "Ge", "Ge", "Ge", "Pd", "Ge", "Pd", "Pd", "Ge", "Pd", "Ge", "Pd", "Pd", "Pd", "Ge", "Ge", "Ge", "Ge", "Ge", "Ge", "Ge", "Ge", "Ge", "Ge", "Ge", "Ge", "Ge", "Ge", "Ge", "Ge", "Ge", "Ge", "Ge", "Ge", "Ge", "Ge", "Ge", "Ge", "Ge", "Ge", "Ge", "Ge", "Ge", "Ge", "Ge", "Ge", "Ge", "Ge", "Ge", "Ge", "Ge", "Ge", "Ge", "Ge", "Ge", "Ge", "Ge", "Ge", "Ge", "Ge", "Ge", "Ge", "Ge", "Ge", "Ge", "Ge", "Ge", "Ge", "Ge", "Ge", "Ge", "Ge", "Ge", "Ge", "Ge", "Ge", "Ge", "Ge", "Pd", "Ge", "Ge", "Ge", "Pd", "Ge", "Ge", "Pd", "Pd", "Pd", "Ge", "Ge", "Ge", "Pd", "Pd", "Pd", "Pd", "Pd", "Pd", "Sn", "Sn", "Pd", "Sn", "Sn", "Pd", "Sn", "Pd", "Pd", "Pd", "Pd", "Pd", "Pd", "Pd", "Pd", "Pd", "Pd", "Pd", "Pd", "Sn", "Sn", "Sn", "Sn", "Sn", "Pd", "Pd", "Pd", "Pd", "Pd", "Pd", "Pd", "Pd", "Pd", "Pd", "Pd", "Pd", "Pd", "Pd", "Pd"], "cartesian_positions_angstrom": [[-1.225, 4.416, -14.834], [-4.041, 4.886, -14.827], [-1.768, 1.626, -14.848], [1.46, 4.038, -14.77], [-3.429, 10.497, -14.738], [1.794, 6.882, -14.753], [-0.94, 7.342, -14.735], [-7.033, 5.228, -14.732], [-0.46, 10.194, -14.662], [-3.781, 7.606, -14.58], [-2.174, 5.983, -12.764], [-2.177, 9.18, -12.74], [-5.19, 9.198, -12.717], [-1.277, 3.626, -12.494], [-5.171, 5.71, -12.488], [0.41, 1.426, -12.383], [1.442, 7.274, -12.362], [-4.929, 3.264, -12.307], [-2.967, 1.835, -12.214], [-3.713, 7.561, -11.699], [1.003, 3.451, -11.108], [-0.508, 7.676, -10.96], [-3.752, 10.357, -10.845], [2.986, 8.447, -10.789], [-0.585, 5.283, -10.618], [1.849, 5.988, -10.093], [-1.43, 10.124, -10.071], [-2.795, 6.18, -9.92], [-5.326, 5.971, -9.842], [-2.894, 1.998, -9.732], [-1.968, 8.164, -8.637], [1.985, 4.078, -8.6], [-2.1, 4.088, -8.583], [-5.925, 3.931, -8.558], [1.942, 7.862, -8.49], [-3.996, 8.087, -7.176], [0.022, 0.018, -7.164], [-0.038, 3.966, -7.17], [-0.052, 7.977, -7.061], [-4.014, 4.052, -7.021], [0.007, 10.021, -5.667], [-4.01, 6.091, -5.683], [-4.007, 10.068, -5.699], [-0.003, 1.998, -5.701], [-0.012, 5.954, -5.685], [2.007, 6.02, -4.257], [-2.007, 2.007, -4.257], [-2.007, 6.02, -4.257], [-2.007, 10.033, -4.257], [-6.02, 6.02, -4.257], [2.007, 8.027, -2.838], [-2.007, 4.013, -2.838], [-2.007, 8.027, -2.838], [-6.02, 4.013, -2.838], [-6.02, 8.027, -2.838], [-4.013, 8.027, -1.419], [0.0, 0.0, -1.419], [0.0, 4.013, -1.419], [0.0, 8.027, -1.419], [-4.013, 4.013, -1.419], [-4.013, 10.033, 0.0], [0.0, 2.007, 0.0], [0.0, 6.02, 0.0], [0.0, 10.033, 0.0], [-4.013, 6.02, 0.0], [-2.007, 6.02, 1.419], [-2.007, 10.033, 1.419], [-6.02, 6.02, 1.419], [2.007, 6.02, 1.419], [-2.007, 2.007, 1.419], [-2.007, 8.027, 2.838], [-6.02, 4.013, 2.838], [-6.02, 8.027, 2.838], [2.007, 8.027, 2.838], [-2.007, 4.013, 2.838], [0.0, 4.013, 4.257], [0.0, 8.027, 4.257], [-4.013, 4.013, 4.257], [-4.013, 8.027, 4.257], [0.0, 0.0, 4.257], [0.058, 6.017, 5.667], [-0.056, 10.025, 5.673], [-4.004, 6.041, 5.699], [-3.974, 10.032, 5.711], [-0.071, 2.006, 5.704], [2.041, 6.046, 7.131], [-6.06, 6.121, 7.106], [-2.115, 1.984, 7.116], [-1.921, 6.074, 7.124], [-1.993, 10.064, 7.19], [-5.869, 4.122, 8.558], [1.856, 8.022, 8.58], [-3.961, 6.684, 8.758], [-2.212, 4.04, 8.472], [-1.964, 8.154, 8.804], [-5.887, 8.175, 8.715], [-0.118, 6.522, 9.208], [-0.129, 3.777, 9.761], [-0.035, 0.431, 9.904], [-3.973, 4.162, 10.145], [-2.265, 10.734, 10.738], [-6.176, 6.029, 10.985], [0.224, 9.874, 10.946], [-4.53, 10.052, 11.046], [-3.637, 6.478, 11.139], [1.563, 7.698, 11.15], [-1.237, 2.176, 11.256], [-1.431, 8.05, 11.258], [-1.553, 5.093, 11.391], [1.403, 4.85, 11.306], [-5.884, 4.323, 13.237], [0.065, 6.42, 13.248], [-3.077, 3.971, 13.359], [0.554, 9.23, 13.318], [-2.318, 9.604, 13.372], [-5.547, 7.219, 13.404], [-5.146, 10.052, 13.406], [-0.631, 0.741, 13.435], [-0.202, 3.6, 13.381], [-2.76, 6.819, 13.404], [-1.485, 5.196, 15.358], [-3.922, 8.408, 15.362], [1.706, 7.607, 15.394], [-4.699, 2.769, 15.324], [-7.087, 5.981, 15.364], [1.289, 4.811, 15.413], [-1.069, 8.0, 15.347], [-3.49, 11.198, 15.373], [-1.867, 2.391, 15.336], [-4.314, 5.568, 15.345], [0.11, 6.394, 17.379], [-2.285, 9.594, 17.348], [-0.697, 0.775, 17.371], [-3.089, 3.99, 17.346], [-5.516, 7.204, 17.352], [-0.299, 3.573, 17.389], [-2.688, 6.801, 17.337], [-5.12, 9.998, 17.386], [0.54, 9.228, 17.359], [-5.914, 4.382, 17.35], [-1.495, 5.167, 19.394], [-3.937, 8.393, 19.351], [1.713, 7.599, 19.394], [-4.688, 2.77, 19.319], [-7.074, 6.036, 19.373], [1.289, 4.82, 19.451], [-1.1, 7.982, 19.333], [-3.501, 11.216, 19.332], [-1.883, 2.372, 19.417], [-4.286, 5.596, 19.3]]}, "structure_relaxed_in_r2scan": {"lattice_angstrom": [[4.013, 8.027, 0.0], [-8.027, 4.013, 0.0], [-4.59, -0.056, 36.128]], "species": ["Pd", "Sn", "Sn", "Sn", "Sn", "Pd", "Sn", "Pd", "Pd", "Pd", "Pd", "Pd", "Pd", "Ge", "Pd", "Ge", "Ge", "Ge", "Pd", "Ge", "Pd", "Pd", "Ge", "Pd", "Ge", "Pd", "Pd", "Pd", "Ge", "Ge", "Ge", "Ge", "Ge", "Ge", "Ge", "Ge", "Ge", "Ge", "Ge", "Ge", "Ge", "Ge", "Ge", "Ge", "Ge", "Ge", "Ge", "Ge", "Ge", "Ge", "Ge", "Ge", "Ge", "Ge", "Ge", "Ge", "Ge", "Ge", "Ge", "Ge", "Ge", "Ge", "Ge", "Ge", "Ge", "Ge", "Ge", "Ge", "Ge", "Ge", "Ge", "Ge", "Ge", "Ge", "Ge", "Ge", "Ge", "Ge", "Ge", "Ge", "Ge", "Ge", "Ge", "Ge", "Ge", "Ge", "Ge", "Ge", "Ge", "Ge", "Ge", "Ge", "Pd", "Ge", "Ge", "Ge", "Pd", "Ge", "Ge", "Pd", "Pd", "Pd", "Ge", "Ge", "Ge", "Pd", "Pd", "Pd", "Pd", "Pd", "Pd", "Sn", "Sn", "Pd", "Sn", "Sn", "Pd", "Sn", "Pd", "Pd", "Pd", "Pd", "Pd", "Pd", "Pd", "Pd", "Pd", "Pd", "Pd", "Pd", "Sn", "Sn", "Sn", "Sn", "Sn", "Pd", "Pd", "Pd", "Pd", "Pd", "Pd", "Pd", "Pd", "Pd", "Pd", "Pd", "Pd", "Pd", "Pd", "Pd"], "cartesian_positions_angstrom": [[-1.193, 4.424, -14.82], [-4.038, 4.872, -14.845], [-1.755, 1.638, -14.835], [1.474, 4.02, -14.798], [-3.4, 10.487, -14.767], [1.837, 6.863, -14.786], [-0.922, 7.315, -14.751], [-7.043, 5.224, -14.746], [-0.453, 10.161, -14.698], [-3.765, 7.618, -14.602], [-2.229, 5.986, -12.795], [-2.192, 9.17, -12.748], [-5.192, 9.221, -12.72], [-1.303, 3.631, -12.461], [-5.199, 5.721, -12.531], [0.39, 1.417, -12.387], [1.418, 7.278, -12.416], [-4.952, 3.275, -12.366], [-3.014, 1.822, -12.224], [-3.757, 7.554, -11.681], [1.03, 3.401, -11.025], [-0.506, 7.665, -10.964], [-3.77, 10.385, -10.83], [2.941, 8.469, -10.786], [-0.587, 5.253, -10.641], [1.829, 6.0, -10.111], [-1.44, 10.13, -10.1], [-2.742, 6.188, -9.919], [-5.294, 5.967, -9.852], [-2.911, 1.996, -9.741], [-1.953, 8.173, -8.636], [1.959, 4.107, -8.569], [-2.102, 4.087, -8.567], [-5.932, 3.922, -8.535], [1.96, 7.84, -8.465], [-3.994, 8.08, -7.173], [0.026, 0.006, -7.144], [-0.049, 3.972, -7.15], [-0.052, 7.988, -7.06], [-4.014, 4.036, -7.006], [0.005, 10.017, -5.654], [-4.01, 6.084, -5.68], [-4.007, 10.055, -5.685], [-0.004, 1.999, -5.689], [-0.01, 5.968, -5.674], [2.007, 6.02, -4.257], [-2.007, 2.007, -4.257], [-2.007, 6.02, -4.257], [-2.007, 10.033, -4.257], [-6.02, 6.02, -4.257], [2.007, 8.027, -2.838], [-2.007, 4.013, -2.838], [-2.007, 8.027, -2.838], [-6.02, 4.013, -2.838], [-6.02, 8.027, -2.838], [-4.013, 8.027, -1.419], [0.0, 0.0, -1.419], [0.0, 4.013, -1.419], [0.0, 8.027, -1.419], [-4.013, 4.013, -1.419], [-4.013, 10.033, 0.0], [0.0, 2.007, 0.0], [0.0, 6.02, 0.0], [0.0, 10.033, 0.0], [-4.013, 6.02, 0.0], [-2.007, 6.02, 1.419], [-2.007, 10.033, 1.419], [-6.02, 6.02, 1.419], [2.007, 6.02, 1.419], [-2.007, 2.007, 1.419], [-2.007, 8.027, 2.838], [-6.02, 4.013, 2.838], [-6.02, 8.027, 2.838], [2.007, 8.027, 2.838], [-2.007, 4.013, 2.838], [0.0, 4.013, 4.257], [0.0, 8.027, 4.257], [-4.013, 4.013, 4.257], [-4.013, 8.027, 4.257], [0.0, 0.0, 4.257], [0.028, 6.022, 5.643], [-0.046, 10.022, 5.662], [-4.009, 6.036, 5.688], [-3.994, 10.031, 5.689], [-0.043, 2.008, 5.701], [2.005, 6.033, 7.097], [-6.043, 6.11, 7.144], [-2.091, 1.964, 7.096], [-1.932, 6.066, 7.119], [-2.01, 10.053, 7.149], [-5.886, 4.069, 8.556], [1.871, 8.006, 8.543], [-4.009, 6.693, 8.807], [-2.178, 4.02, 8.427], [-2.027, 8.155, 8.75], [-5.911, 8.198, 8.715], [-0.178, 6.553, 9.138], [-0.14, 3.728, 9.817], [-0.061, 0.419, 9.916], [-3.94, 4.166, 10.101], [-2.232, 10.872, 10.869], [-6.19, 5.983, 11.072], [0.169, 9.878, 10.944], [-4.497, 10.099, 11.051], [-3.688, 6.433, 11.182], [1.456, 7.698, 11.063], [-1.278, 2.141, 11.292], [-1.546, 8.096, 11.182], [-1.528, 5.11, 11.428], [1.448, 4.856, 11.263], [-5.861, 4.336, 13.321], [0.083, 6.412, 13.286], [-3.059, 3.96, 13.402], [0.543, 9.18, 13.316], [-2.318, 9.621, 13.417], [-5.523, 7.222, 13.443], [-5.177, 10.075, 13.403], [-0.61, 0.755, 13.477], [-0.172, 3.603, 13.371], [-2.705, 6.832, 13.403], [-1.46, 5.198, 15.363], [-3.906, 8.41, 15.353], [1.716, 7.61, 15.43], [-4.672, 2.77, 15.342], [-7.079, 5.99, 15.372], [1.307, 4.813, 15.422], [-1.051, 8.006, 15.367], [-3.484, 11.195, 15.371], [-1.864, 2.386, 15.34], [-4.286, 5.583, 15.353], [0.122, 6.397, 17.394], [-2.283, 9.594, 17.358], [-0.691, 0.774, 17.384], [-3.074, 4.004, 17.353], [-5.503, 7.214, 17.362], [-0.294, 3.558, 17.386], [-2.678, 6.797, 17.343], [-5.092, 9.996, 17.395], [0.556, 9.248, 17.384], [-5.908, 4.387, 17.34], [-1.482, 5.17, 19.385], [-3.918, 8.401, 19.368], [1.717, 7.601, 19.395], [-4.686, 2.785, 19.321], [-7.067, 6.029, 19.37], [1.301, 4.809, 19.441], [-1.096, 7.988, 19.337], [-3.489, 11.228, 19.346], [-1.872, 2.382, 19.43], [-4.281, 5.605, 19.303]]}}], "notes_on_the_results": {"notes": ["at hole barriers under 0.02 eV the Fermi level is inside r²SCAN's own valence band, whose holes may hold the barrier up", "in 1 of its 2 cells the two crystals have mixed, so the interface isn't abrupt: the barrier there is that of the mixed layer found, and not of the contact's own crystal and face, and the interface energy includes the heat of that reaction, as far as this thin cell and short search let it go", "the search could add or remove atoms at the chemical potentials given, as if from a reservoir, and the interface energy includes what that gained; had the two crystals been their only source, with pure elements left over, the same cells would give 0.67 J/m², or less if those elements reacted in turn"]}, "run_times": ["structure search with the learned potential PET-MAD, 3 runs (116 to 150 atoms): 672 to 926 s each on 16 vCPUs (AMD EPYC).", "r²SCAN relaxation in our DFT code, 2 runs (116 to 150 atoms): 105 to 271 s each on 16 vCPUs (AMD EPYC).", "r²SCAN single point in our DFT code (116 atoms): 677 s on 16 vCPUs (AMD EPYC).", "r²SCAN single point in our DFT code (150 atoms): 192 s on 60 vCPUs (AMD EPYC)."]}